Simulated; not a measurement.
{"formula": "Sn2AsS", "space_group": "R-3m", "property": "relaxed structure and formation energy", "method": {"name": "r²SCAN", "program": "dft", "known_error": "On compounds other than oxides and halides in our tests, it missed measured formation enthalpies by 0.06 eV per atom and volumes by 1.6% on average. Its competing phases and elements may have used any of our builds. Put on one zero, their energies agreed within 0.13 meV per atom in nine of ten, but about one magnetic run in fifty ended in another state."}, "notes": ["A learned potential took the relaxation's first steps, and DFT finished it. No distortion of lower symmetry was looked for, except any that an order of spins or orbitals brings, so the crystal may be unstable against one.", "The values with spin–orbit coupling rest on a further run, with no atom moved. All the others leave it out.", "The hull is built from a list of measured and predicted phases of these elements, in the same method. Most of those were relaxed by a learned potential and then loosely by DFT, which in a few left the potential's cell as it was.", "The states at the Fermi level are averaged over about 0.1 eV.", "Our list of phases has no other structure of this formula, so none was compared."], "structure": {"cell": {"a": 4.082, "c": 19.857}, "sites": [["Sn", "6c", 0, 0, 0.2517], ["As", "3a", 0, 0, 0], ["S", "3b", 0, 0, 0.5]], "relaxed_in": "r²SCAN", "before_relaxation": {"source": "a calculated one from the Alexandria database", "space_group": "R-3m", "cell": {"a": 4.113, "c": 20.041}, "sites": [["Sn", "6c", 0, 0, 0.2514], ["As", "3a", 0, 0, 0], ["S", "3b", 0, 0, 0.5]]}}, "values": {"formation_energy_eV_per_atom": -0.176, "energy_above_hull_meV_per_atom": 106, "cohesive_energy_eV_per_atom": 3.26, "band_gap_eV": 0.0, "states_at_fermi_level_per_eV_per_atom": 0.49, "unenhanced_sommerfeld_coefficient_mJ_per_K2_per_mol_of_atoms": 1.16, "density_g_per_cm3": 5.99, "volume_Å3_per_atom": 23.87, "magnetic_order": "none", "formation_energy_with_spin_orbit_eV_per_atom": -0.168, "band_gap_with_spin_orbit_eV": 0.0, "states_at_fermi_level_with_spin_orbit_per_eV_per_atom": 0.5, "dimensions_of_bonding": 3, "is_polar": false, "nearest_neighbours_Å": {"Sn–As": 2.86, "Sn–S": 2.9}, "neighbours": {"Sn": "3 As at 2.86 Å and 3 S at 2.90 Å [SnAs₃S₃ octahedron]", "As": "6 Sn at 2.86 Å", "S": "6 Sn at 2.90 Å"}, "lowest_mixture_of_other_formulas": [{"formula": "SnAs", "space_group": "C2/m", "share_of_atoms": 0.5, "formation_energy_eV_per_atom": -0.077, "structure_is_by_analogy": true}, {"formula": "SnS", "space_group": "Pnma", "share_of_atoms": 0.5, "formation_energy_eV_per_atom": -0.488, "structure_is_from": "the Materials Project"}], "energy_above_that_mixture_meV_per_atom": 106}, "notes_on_the_results": {"notes": ["Through its 3 As and 3 S, Sn shares edges with 12 Sn, and corners with 6 Sn (Sn–As/S–Sn 180°).", "The formation energy is relative to grey Sn, black As (not its usual form) and orthorhombic S₈.", "No lower state came from starting with parallel or opposed spins."]}, "run_times": {"relaxation_and_ground_state": ["The learned potential PET-MAD, first guess at the structure, which DFT may not use (4 atoms): 10 s on 4 vCPUs (Intel Xeon).", "r²SCAN single point, 5 runs: from 6 s (4 atoms, 392 k-points, light settings) to 12 s (8 atoms, 196 k-points, spin-polarised, light settings) on 4 vCPUs (Intel Xeon), summing to 45 s.", "r²SCAN single point, 2 runs (8 atoms, 196 k-points, spin-polarised, light settings): 4 s each on 16 vCPUs.", "r²SCAN relaxation (4 atoms, 500 k-points, 5 steps): 13 s on 4 vCPUs (Intel Xeon).", "r²SCAN relaxation (4 atoms, 2,048 k-points, 6 steps): 7 s on 16 vCPUs (AMD EPYC).", "r²SCAN single point with band energies (4 atoms, 500 k-points, bands at 213 k-points): 10 s on 4 vCPUs (Intel Xeon).", "r²SCAN single point with density of states (4 atoms, 1,372 k-points): 14 s on 4 vCPUs (Intel Xeon).", "r²SCAN+SOC single point with density of states (4 atoms, 1,372 k-points): 14 s on 16 vCPUs (Intel Xeon).", "Together these used 14 vCPU-minutes."]}}